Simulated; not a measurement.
{"formula": "Ca2ZnP2", "space_group": "P6_3/mmc", "property": "phonon spectrum", "method": {"name": "harmonic phonons by finite displacements in r²SCAN", "program": "Our DFT code for the forces and phonopy 4.13 for the interpolation, with our own scripts for the force constants and sums", "known_error": "In our tests of r²SCAN, 11 of 136 crystals with a measured structure had an imaginary mode, and in 7 crystals whose lowest mode was at 20i to 73i cm⁻¹, VASP's lay within 9 cm⁻¹ of it."}, "notes": ["The force constants are from frozen waves at 4 distinct wavevectors, on a superlattice that is at least 8 Å across.", "The LO–TO splitting is from Born charges and ε∞ found by perturbation theory in our DFT code with r²SCAN.", "The optical frequencies at Γ are without the shift of the longitudinal modes.", "The zone's boundary is listed only where a wave doubles the cell.", "A negative frequency is an imaginary one."], "caution": "Some of these results are doubtful; see the notes after them.", "values": {"has_imaginary_modes": true, "most_imaginary_frequency_cm-1": -18, "most_imaginary_at": "M", "highest_frequency_cm-1": 357, "optical_frequencies_at_gamma_cm-1": [49, 62, 65, 65, 67, 67, 92, 96, 96, 156, 162, 176, 176, 178, 178, 252, 255, 273, 273, 274, 274, 280, 296, 296, 296, 296, 328], "highest_longitudinal_frequency_at_gamma_cm-1": 357, "frequencies_at_zone_boundary_cm-1": {"M": [-18, 77, 87, 98, 106, 120, 123, 130, 140, 144, 166, 170, 172, 172, 180, 181, 190, 197, 238, 252, 253, 255, 281, 281, 301, 301, 308, 314, 318, 321], "A": [35, 35, 35, 35, 44, 44, 85, 85, 88, 88, 88, 88, 174, 174, 177, 177, 177, 177, 254, 254, 273, 273, 273, 273, 296, 296, 296, 296, 327, 327], "L": [47, 47, 92, 92, 118, 118, 126, 126, 141, 141, 171, 171, 171, 171, 178, 178, 195, 195, 242, 242, 257, 257, 281, 281, 301, 301, 311, 311, 320, 320]}, "dispersion_cm-1": {"(ζ, 0, 0)": {"ζ = 0": [0, 0, 0, 49, 62, 65, 65, 67, 67, 92, 96, 100, 156, 162, 176, 176, 178, 178, 252, 255, 273, 274, 274, 280, 290, 296, 296, 297, 328, 357], "ζ = 1/4*": [25, 53, 68, 78, 85, 86, 101, 116, 134, 139, 144, 147, 154, 158, 169, 170, 191, 198, 232, 235, 259, 263, 278, 278, 298, 299, 300, 311, 328, 346], "ζ = 1/2": [-18, 77, 87, 98, 106, 120, 123, 130, 140, 144, 166, 170, 172, 172, 180, 181, 190, 197, 238, 252, 253, 255, 281, 281, 301, 301, 308, 314, 318, 321]}, "(ζ, ζ, 0)": {"ζ = 0": [0, 0, 0, 49, 62, 65, 65, 67, 67, 92, 96, 100, 156, 162, 176, 176, 178, 178, 252, 255, 273, 274, 274, 280, 290, 296, 296, 297, 328, 357], "ζ = 1/3*": [-39, 83, 106, 129, 129, 138, 138, 140, 151, 151, 164, 164, 177, 177, 180, 180, 205, 205, 217, 220, 246, 252, 298, 299, 300, 300, 300, 300, 315, 315], "ζ = 1/2": [-18, 77, 87, 98, 106, 120, 123, 130, 140, 144, 166, 170, 172, 172, 180, 181, 190, 197, 238, 252, 253, 255, 281, 281, 301, 301, 308, 314, 318, 321]}, "(0, 0, ζ)": {"ζ = 0": [0, 0, 0, 62, 65, 65, 67, 67, 82, 92, 96, 96, 162, 176, 176, 178, 178, 184, 252, 255, 273, 273, 274, 274, 296, 296, 297, 297, 326, 328], "ζ = 1/4*": [18, 18, 24, 51, 51, 58, 78, 78, 83, 89, 94, 94, 166, 176, 176, 178, 178, 181, 253, 254, 273, 273, 274, 274, 296, 296, 297, 297, 326, 328], "ζ = 1/2": [35, 35, 35, 35, 44, 44, 85, 85, 88, 88, 88, 88, 174, 174, 177, 177, 177, 177, 254, 254, 273, 273, 273, 273, 296, 296, 296, 296, 327, 327]}}, "density_of_states": {"bin_width_cm-1": 20, "percent_of_modes": [0, 2, 3, 4, 5, 6, 9, 8, 13, 7, 1, 5, 6, 3, 10, 11, 4, 1], "percent_imaginary": 0.9}, "mean_frequency_cm-1": null, "zero_point_energy_meV_per_atom": null, "vibrational_entropy_J_per_K_mol_atoms": null, "isochoric_heat_capacity_J_per_K_mol_atoms": null}, "structure": {"cell": {"a": 4.125, "c": 15.051}, "sites": [["Ca", "4f", "1/3", "2/3", 0.5966], ["Zn", "2b", 0, 0, 0.25], ["P", "2a", 0, 0, 0], ["P", "2c", "1/3", "2/3", 0.25]], "relaxed_in": "r²SCAN", "starting_structure": "a calculated one from the Open Quantum Materials Database"}, "ground_state": {"method": "r²SCAN", "program": "our DFT code", "energy_above_hull_meV_per_atom": 70, "magnetic_order": "none"}, "notes_on_the_results": {"notes": ["There are imaginary modes at 1 of the 4 wavevectors that were calculated. The lowest calculated mode is 18i cm⁻¹ at M. It has 66% of its kinetic energy on Zn, 17% on P and 17% on Ca, and moves the atoms mostly along c. Zn moves furthest. So the crystal would probably distort at 0 K, unless zero-point motion prevents it. Heat can make such a structure stable, which harmonic phonons can't show. The interpolation between the waves goes down to 39i cm⁻¹, which may be its own error.", "The sums over the modes don't count as values, since they need every mode to be real. With every imaginary mode, which is 0.9% of all, taken as a real one of the same size, the sums over the zone give a mean frequency of 192 cm⁻¹, a zero-point energy of 35.8 meV per atom, and at 298 K an entropy of 31.3 and a heat capacity of 23.0 J/(K·mol of atoms). The lowest gap in the spectrum runs from 207 to 217 cm⁻¹.", "The dispersion's lines are in the reciprocal axes of the conventional cell, and run from Γ up to the wave that doubles the primitive cell. A point with * is interpolated, which is least sure for the lowest branches, and can make a real mode imaginary. At ζ = 0 the longitudinal modes have their shift for that direction. On a superlattice under 10 Å across, a low mode with * can be off by half or more, as one was in our test of HfVGe. A mode with * that lies below the lowest calculated one may be the interpolation's own error. Here the interpolation may well make the lowest modes too soft.", "The remaining notes are on the crystal's structure and ground state.", "The crystal lies 70 meV per atom above another structure of this formula, one built by analogy with a form of Ca₂CdP₂, in space group Cmc2_1.", "At its size, the gap in r²SCAN is typically 20 to 40% too narrow, by our tests, and can be under half the real one."]}, "run_times": {"this_property": ["Our DFT code, r²SCAN single point (10 atoms, 400 k-points): 10 s on 4 vCPUs (AMD EPYC).", "Our DFT code, r²SCAN single point, 22 runs: from 11 s (10 atoms, 400 k-points) to 86 s (20 atoms, 200 k-points) on 16 vCPUs, summing to 13 min.", "Our DFT code, r²SCAN DFPT permittivity and Born charges with their ground state (10 atoms, 128 k-points, 676-point k-mesh for the density and further k-points of its own for the field's response): 30 s on 16 vCPUs (AMD EPYC).", "phonopy, phonon spectrum and thermal properties from given force constants (10 atoms): 2 s on 4 vCPUs (AMD EPYC).", "phonopy, phonon density of states from given force constants (10 atoms): 2 s on 4 vCPUs (AMD EPYC).", "phonopy, phonon dispersion from given force constants (10 atoms): 2 s on 4 vCPUs (AMD EPYC).", "Together these used 3.7 vCPU-hours."]}}